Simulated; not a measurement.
{"formula": "Ag3BO3", "space_group": "R-3c", "property": "point defect", "of": {"defect": "Cd on Ag's site"}, "method": {"name": "r²SCAN supercell at one k-point, searched from several starting structures in PBEsol, corrected for its size, and set against HSE06's band edges", "program": "VASP 6.6.1, with our DFT code for the band edges and the permittivity, and pydefect 0.10.1 for the correction"}, "notes": ["Charges from +1 to −1 were calculated, in a supercell of 56 atoms whose images lie 9.9 Å apart. There, at one mean-value k-point, away from Γ, VASP relaxed eight defect structures with PBEsol, and then, with r²SCAN, the best at each charge that the defect held. A relaxation stops, often at its first step in the second functional, once it is predicted to gain under 4 meV more in the first or 8 meV in the second, and that gain is counted. One that runs out of steps may have up to 50 meV left. The size correction (after Kumagai and Oba) uses a static permittivity of 9.0 to 14.2 by axis.", "Only the nearest neighbours are listed, so longer bonds may be left out.", "The remaining notes are on the crystal's structure and ground state.", "r²SCAN puts Cu's and Ag's filled d levels too high, so such a compound's gap is typically 0.8 to 1.5 eV too narrow, and can close."], "caution": "Some of these results are doubtful; see the notes after them.", "values": {"host_band_gap_eV": 2.21, "stable_charges": null, "transition_levels": [{"charges": "+1/0", "above_valence_band_eV": null, "below_conduction_band_eV": null}, {"charges": "0/-1", "above_valence_band_eV": null, "below_conduction_band_eV": null}], "formation_energy_with_fermi_level_at_valence_band_top_eV": {"+1": 0.23, "0": null, "-1": 4.47}, "formation_energy_with_fermi_level_in_mid_gap_eV": null, "growth_for_these_energies": {"chemical_potentials_from_elements_at_0_K_eV": {"Cd": -2.55, "Ag": -0.06}, "in_equilibrium_with": ["solid Ag₃O from the Materials Project", "solid Ag₃B₅O₉ from the Materials Project", "solid CdB₄O₇ from the Materials Project"]}, "unpaired_electrons": {"+1": 0, "0": 1, "-1": 0}}, "structure": {"cell": {"a": 9.93, "c": 13.399}, "sites": [["Ag", "36f", 0.0025, 0.4945, 0.1232], ["B", "12c", 0, 0, 0.1252], ["O", "36f", 0.0093, 0.143, 0.1247]], "relaxed_in": "r²SCAN", "starting_structure": "a measured one from the Crystallography Open Database"}, "ground_state": {"method": "r²SCAN", "program": "our DFT code", "energy_above_hull_meV_per_atom": 0, "magnetic_order": "none"}, "notes_on_the_results": {"notes": ["Aligned by the mean electrostatic potential, HSE06's valence-band top lies 0.73 eV below r²SCAN's, and its conduction-band bottom 0.28 eV above r²SCAN's, whose gap is 1.20 eV with the supercell's settings. Unless it is said below, a deep level stays put while those edges move, so its depth changes by that edge's shift.", "At a charge of +1, it has 4 O at 2.10 to 2.51 Å, where Ag had 2 O at 2.13 Å. At a charge of −1, it has 2 O at 2.30 to 2.40 Å and 2 Ag at 2.71 to 2.76 Å, where Ag had 2 O at 2.13 Å, and lies 0.4 Å off the site. At a charge of 0 the defect has the localised electron. 22% of its orbital is on one Cd, with 9% on one Ag and 6% on one O nearby. The Cd's 4 bonds to O, of 2.10 to 2.51 Å, lengthen by between 0.18 and 0.25 Å.", "By these energies the crystal can't form from O₂ at 1000 K and 1 bar (−1.10 eV for O), so the growth that needs the least of that gas is taken, whether or not it is the best.", "These further numbers aren't settled. The distortion that traps the electron costs 0.77 eV, so that its light would peak at 1.31 eV.", "At a charge of 0 the electron is loosely trapped. In our tests such ones came out up to 1.1 eV deeper than in HSE06, so that charge's energy and levels aren't settled. That charge may be the lowest in mid-gap, so the energy there isn't settled.", "These numbers aren't settled, and are only for information. The charges that came out stable are +1, 0 and −1. With the Fermi level at the valence-band top, the formation energy came out at 2.31 eV at a charge of 0. A localised carrier's energy is from an orbital of the distorted cell without it, and moves with its band edge from r²SCAN to HSE06. Counted from the valence-band top, the runs put the level (+1/0) at 2.08 eV and the level (0/−1) at 2.16 eV. In mid-gap the formation energy came out at 1.34 eV."], "on_the_method": {"known_error": "Twenty donors' levels were 0.15 eV from measured ones on average, but the seven deeper than 0.1 eV were 0.4 off and the worst 1.4; formation energies were 0.5 eV off for Schottky and Frenkel pairs, nearly all in halides, and a like calculation of neutral oxygen vacancies was 0.8 eV off."}}, "run_times": {"this_property": ["Our DFT code, r²SCAN single point (28 atoms, 32 k-points): 12 s on 4 vCPUs (AMD EPYC).", "Our DFT code, HSE06 single point with band energies (28 atoms, 50 k-points, bands at 2 k-points): 3.4 min on 16 vCPUs (AMD EPYC).", "Our DFT code, r²SCAN single point with band energies (28 atoms, 54 k-points, bands at 4 k-points): 17 s on 4 vCPUs (AMD EPYC).", "Our DFT code, r²SCAN DFPT Γ-point phonons, permittivity and Born charges with their ground state (28 atoms, 80 k-points, further k-points of its own for the field's response): 3.0 min on 16 vCPUs (AMD EPYC).", "pydefect, finite-size charge corrections, 10 runs: 2 to 3 s each on 4 vCPUs (AMD EPYC), summing to 26 s.", "Its runs, timed or not, include those on the perfect crystal, and any on an element, but not those behind its hull of competing phases."]}}